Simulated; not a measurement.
{"formula": "CaLaCoO4", "space_group": "I4mm", "property": "effective masses", "method": {"name": "r²SCAN+U without spin–orbit coupling or phonons, as the bare bands' conductivity masses, averaged over each edge's carriers at 300 K", "program": "The DFT code and BoltzTraP2 26.3.1"}, "notes": ["A carrier's mass is the harmonic mean over directions.", "The distance to the next band is the least at one k-point, among the states within 0.1 eV of the edge.", "Values are capped at 50 mₑ. A heavier mass is only rough, and the interpolation's noise can make it far too light.", "Coordinates of k are in the reciprocal axes of the conventional cell.", "The remaining notes are on the crystal's structure and ground state.", "In a compound of low-spin Fe, Co or Ni without moments, the gap in r²SCAN+U can be too wide as well as too narrow."], "caution": "Some of these results are doubtful; see the notes after them.", "values": {"electron_mass_mₑ": 0.6, "electron_masses_by_direction_mₑ": {"in the ab plane": 0.4, "along c": "over 50"}, "electron_density_of_states_mass_mₑ": 2.0, "effective_density_of_conduction_states_at_300_K_per_cm3": 6.9e+19, "conduction_bottom_at": "zone-boundary point k = (0, 0, 1)", "distance_to_the_next_conduction_band_eV": 0.66, "hole_mass_mₑ": 5.1, "hole_masses_by_direction_mₑ": {"in the ab plane": 3.8, "along c": 17}, "hole_density_of_states_mass_mₑ": 11, "effective_density_of_valence_states_at_300_K_per_cm3": 9.2e+20, "valence_top_at": "zone-boundary point k = (0.5, 0.5, 0)", "distance_to_the_next_valence_band_eV": 0.0}, "structure": {"cell": {"a": 3.758, "c": 12.005}, "sites": [["Ca", "2a", 0, 0, 0], ["La", "2a", 0, 0, 0.2791], ["Co", "2a", 0, 0, 0.6307], ["O", "2a", 0, 0, 0.4728], ["O", "2a", 0, 0, 0.8031], ["O", "4b", 0, 0.5, 0.1372]], "relaxed_in": "r²SCAN+U (U = 2.3 eV on Co)", "starting_structure": "a calculated one from the Alexandria database"}, "ground_state": {"method": "r²SCAN+U", "program": "dft", "energy_above_hull_meV_per_atom": 27, "magnetic_order": "none"}, "notes_on_the_results": {"notes": ["Electrons, whose edge lies at the zone-boundary point k = (0, 0, 1): 0.40 mₑ in the ab plane and over 38000 along c, with a harmonic mean of 0.60. Their density-of-states mass, with all bands and valleys, is 1.96 mₑ. At the edge's own wavevector, the next band lies 1.02 eV higher. Among the states within 0.1 eV of the edge, that vertical distance falls to about 0.66 eV.", "The gap of these bands, 1.48 eV, is well under HSE06's with spin–orbit coupling, 2.75, but HSE06 can overstate the gaps of such compounds, so either may be the nearer."], "on_the_method": {"known_error": "We have no test on bands as narrow as its holes', whose masses depend strongly on the functional and the U, and whose real carriers often hop as small polarons."}}, "run_times": {"this_property": ["r²SCAN+U single point with band energies, 6 runs (7 atoms, 512 k-points): from 16 s (bands at 87 k-points) to 35 s (bands at 320 k-points) on 4 vCPUs (AMD EPYC), summing to 2.6 min.", "BoltzTraP2, band interpolation and Boltzmann transport (7 atoms, 4 bands, 720 irreducible k-points): 44 s on 4 vCPUs (AMD EPYC).", "Together these used 13 vCPU-minutes."]}}